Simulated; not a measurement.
{"formula": "IrBi4", "space_group": "I4_1/a", "property": "relaxed structure and formation energy", "method": {"name": "r²SCAN+rVV10", "program": "dft"}, "notes": ["The hull is built from a list of measured and predicted phases of these elements, in the same method. Most of those were relaxed by a learned potential and then loosely by DFT, which in a few left the potential's cell as it was.", "In our tests the cohesive energies of 22 transition metals missed by 0.4 eV per atom on average, and a compound carries its elements' errors in proportion.", "Without spin–orbit coupling, which lowers free atoms of Tl, Pb, Bi and Po, the cohesive energy is too high.", "The states at the Fermi level are averaged over about 0.1 eV.", "The formation energy is relative to fcc Ir and rhombohedral Bi."], "structure": {"origin_choice": 2, "cell": {"a": 6.561, "c": 13.06}, "sites": [["Ir", "4a", 0, 0.25, 0.125], ["Bi", "16f", 0.1853, 0.0082, 0.2828]], "relaxed_in": "r²SCAN+rVV10", "before_relaxation": {"source": "a calculated one from the Alexandria database", "space_group": "I4_1/a", "origin_choice": 2, "cell": {"a": 6.618, "c": 13.25}, "sites": [["Ir", "4a", 0, 0.25, 0.125], ["Bi", "16f", 0.1836, 0.0085, 0.2841]]}}, "values": {"formation_energy_eV_per_atom": 0.083, "energy_above_hull_meV_per_atom": 124, "cohesive_energy_eV_per_atom": 3.47, "band_gap_eV": 0.0, "states_at_fermi_level_per_eV_per_atom": 0.37, "unenhanced_sommerfeld_coefficient_mJ_per_K2_per_mol_of_atoms": 0.88, "density_g_per_cm3": 12.15, "volume_Å3_per_atom": 28.11, "magnetic_order": "none", "formation_energy_with_spin_orbit_eV_per_atom": 0.142, "band_gap_with_spin_orbit_eV": 0.0, "states_at_fermi_level_with_spin_orbit_per_eV_per_atom": 0.4, "dimensions_of_bonding": 3, "is_polar": false, "nearest_neighbours_Å": {"Ir–Bi": 2.87}, "neighbours": {"Ir": "8 Bi at 2.87 Å [distorted triangular dodecahedron]", "Bi": "2 Ir at 2.87 Å (107° apart) and 5 Bi (2 at 3.32 and 3 at 3.39 Å)"}, "lowest_mixture_of_other_formulas": [{"formula": "IrBi3", "space_group": "Im-3", "share_of_atoms": 0.8, "formation_energy_eV_per_atom": -0.052, "structure_is_by_analogy": true}, {"formula": "Bi", "share_of_atoms": 0.2}], "energy_above_that_mixture_meV_per_atom": 124}, "measured": ["Measured on Bi4Ir (R-3m): volume 31.76 Å³/atom (293 K, diffraction)."], "notes_on_the_results": {"notes": ["DFT reaches this structure both by itself and after a learned potential has taken the relaxation's first steps. No distortion of lower symmetry was looked for, except any that an order of spins or orbitals brings, so the crystal may be unstable against one.", "The values with spin–orbit coupling rest on a further run, with no atom moved. All the others leave it out. In our tests on four compounds of Pb, formation energies lay 0.12 eV per atom below measured enthalpies on average without the coupling, and 0.03 below with it. The coupling's change in the states at the Fermi level is only rough, above all near a band's edge, since its tetrahedra aren't corrected for the bands' curvature.", "Another structure of this formula, a measured one (COD 4341380) in space group R-3m, lies 58 meV per atom below the crystal. That structure has a formation energy of 0.025 eV per atom and 32.0 Å³ per atom, and is listed with 45 atoms in its primitive cell. On its own mesh of k-points, that structure's gap is zero in r²SCAN+rVV10.", "No lower state came from starting with parallel or opposed spins."], "on_the_method": {"known_error": "On compounds with a large volume per atom in our tests, it missed measured formation enthalpies by 0.06 eV per atom and volumes by 1.7% on average. Its competing phases and elements may have used any of our builds. Put on one zero, their energies agreed within 0.13 meV per atom in nine of ten, but about one magnetic run in fifty ended in another state."}}, "run_times": {"relaxation_and_ground_state": ["The learned potential PET-MAD, first guess at the structure, which DFT may not use (10 atoms): 11 s on 4 vCPUs (AMD EPYC).", "r²SCAN+rVV10 single point, 3 runs (10 atoms): from 15 s (128 k-points, light settings) to 19 s (32 k-points, spin-polarised) on 4 vCPUs (Intel Xeon), summing to 53 s.", "r²SCAN+rVV10 single point, 7 runs: from 5 s (10 atoms, 128 k-points, spin-polarised, light settings) to 31 s (20 atoms, 64 k-points, spin-polarised, light settings) on 16 vCPUs, summing to 1.9 min.", "r²SCAN+rVV10 relaxation, 3 runs (10 atoms): from 7 s (128 k-points, 7 steps) to 21 s (432 k-points, 5 steps) on 16 vCPUs, summing to 41 s.", "r²SCAN+rVV10 single point with band energies (10 atoms, 144 k-points, bands at 126 k-points): 16 s on 16 vCPUs (AMD EPYC).", "r²SCAN+rVV10 single point with density of states (10 atoms, 75 k-points, 600-point k-mesh for the density of states): 14 s on 16 vCPUs (Intel Xeon).", "r²SCAN+rVV10+SOC single point with density of states (10 atoms, 75 k-points, 600-point k-mesh for the density of states): 48 s on 16 vCPUs (Intel Xeon).", "Together these used 66 vCPU-minutes."]}}